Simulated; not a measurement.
{"formula": "C4H12Cl4FeN", "space_group": "Pma2", "property": "Bader charges", "method": {"name": "r²SCAN+rVV10, with Bader's analysis of the density", "program": "our DFT code", "known_error": "In our tests on over 100 crystals, our DFT code's and VASP's mean charges of an element differed by 0.01 e in the median, and by about 0.3 e at most, in perchlorates, where our DFT code's match a calculation with all the electrons."}, "notes": ["A Bader charge is not an oxidation state: in a salt it's usually smaller, and in an alloy it also counts how the atoms share the space.", "Our own script averages the atoms' charges, and gives any maximum of the density on a bond between two like atoms of a non-metal or metalloid to those atoms.", "The remaining notes are on the crystal's structure and ground state.", "Without a U, the gap in r²SCAN+rVV10 of a compound with moments on an open d shell can be several times too narrow.", "r²SCAN+rVV10 can choose the wrong magnetic order, or give one to a crystal that really has none."], "values": {"mean_charges_e": {"N": -1.06, "H": 0.08, "Fe": 1.53, "C": 0.24, "Cl": -0.6}, "mean_basin_volumes_Å3": {"N": 7.3, "H": 6.4, "Fe": 11.1, "C": 9.4, "Cl": 33.7}}, "structure": {"cell": {"a": 13.862, "b": 6.359, "c": 6.191}, "sites": [["N", "2a", 0, 0, 0.0065], ["H", "4d", 0.035, 0.2227, 0.2472], ["H", "4d", 0.0465, 0.6862, 0.0426], ["H", "4d", 0.0634, 0.1886, 0.7644], ["H", "4d", 0.088, 0.8623, 0.2454], ["H", "4d", 0.1041, 0.9213, 0.7709], ["H", "4d", 0.1437, 0.1037, 0.9717], ["Fe", "2c", 0.25, 0.4296, 0.4133], ["C", "4d", 0.0266, 0.8176, 0.1462], ["C", "4d", 0.0841, 0.0575, 0.8674], ["Cl", "2c", 0.25, 0.0816, 0.4257], ["Cl", "2c", 0.25, 0.5212, 0.0725], ["Cl", "4d", 0.1193, 0.5498, 0.5693]], "relaxed_in": "r²SCAN+rVV10", "starting_structure": "a measured one from the Crystallography Open Database"}, "ground_state": {"method": "r²SCAN+rVV10", "program": "our DFT code", "energy_above_hull_meV_per_atom": 70, "magnetic_order": "antiferromagnetic"}, "notes_on_the_results": {"notes": ["The remaining notes are on the crystal's structure and ground state.", "Its volume ends 8% smaller than in the measured structure from which it began. The calculation leaves out thermal and zero-point expansion."]}, "run_times": {"this_property": ["Our DFT code, r²SCAN+rVV10 single point with Bader charges (44 atoms, 72 k-points, spin-polarised): 92 s on 16 vCPUs (Intel Xeon)."]}}